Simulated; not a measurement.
{"formula": "Li2Al2Si3O10·2H2O", "space_group": "Fdd2", "property": "elastic stiffness", "method": {"name": "r²SCAN, from the stresses under strains of about 1% with the atoms relaxed, at 0 K", "program": "dft", "known_error": "In our tests of r²SCAN on semiconductors and insulators without moments, the bulk modulus was typically 6% from the measured one (167 crystals), and the shear modulus 4%, mostly too high (57)."}, "notes": ["The constants are the independent ones, in Voigt's notation, with x along a and y in the plane of a and b.", "The first three moduli are a polycrystal's, as Hill's means of Reuss's and Voigt's bounds, and they give the sound speeds and the Debye temperature. The hydrostatic bulk modulus is a single crystal's, in the limit of zero pressure. The minimum conductivity is Cahill's estimate of what vibrations alone would carry in the same solid fully disordered, at high temperature, and isn't the crystal's.", "An elastically stable crystal can still have unstable vibrations.", "The remaining notes are on the crystal's structure and ground state.", "The gap in r²SCAN is typically 20 to 30% too narrow, by our tests."], "values": {"bulk_modulus_GPa": 43.6, "shear_modulus_GPa": 24.5, "young_modulus_GPa": 61.8, "poisson_ratio": 0.26, "elastically_stable": true, "elastic_constants_GPa": {"C11": 52.0, "C12": 35.9, "C13": 26.1, "C22": 78.9, "C23": 22.8, "C33": 101, "C44": 16.3, "C55": 19.2, "C66": 54.4}, "density_g_per_cm3": 2.19, "hydrostatic_bulk_modulus_GPa": 42.5, "bulk_modulus_bounds_GPa": [42.5, 44.6], "shear_modulus_bounds_GPa": [21.2, 27.8], "universal_anisotropy_index": 1.6, "bulk_over_shear_modulus": 1.78, "young_moduli_along_x_y_z_GPa": [33.1, 53.9, 87.7], "linear_compressibilities_along_x_y_z_per_TPa": [12.9, 5.25, 5.37], "longitudinal_sound_speed_km_per_s": 5.9, "transverse_sound_speed_km_per_s": 3.34, "mean_sound_speed_km_per_s": 3.72, "debye_temperature_K": 491, "minimum_lattice_thermal_conductivity_W_per_m_K": 1.4}, "structure": {"cell": {"a": 17.453, "b": 18.71, "c": 6.459}, "sites": [["Li", "16b", 0.0294, 0.2051, 0], ["Al", "16b", 0.0362, 0.4074, 0.266], ["H", "16b", 0.0311, 0.3473, 0.8466], ["H", "16b", 0.0908, 0.3043, 0.7181], ["Si", "8a", 0, 0, 0.3795], ["Si", "16b", 0.1035, 0.0334, 0.0099], ["O", "16b", 0.0083, 0.428, 0.0146], ["O", "16b", 0.0387, 0.3028, 0.7694], ["O", "16b", 0.0428, 0.0929, 0.9316], ["O", "16b", 0.0628, 0.3182, 0.2852], ["O", "16b", 0.0771, 0.0054, 0.2387], ["O", "16b", 0.1082, 0.4663, 0.3507]], "relaxed_in": "r²SCAN", "starting_structure": "a calculated one from the Open Quantum Materials Database"}, "ground_state": {"method": "r²SCAN", "program": "dft", "energy_above_hull_meV_per_atom": 16, "magnetic_order": "none"}, "run_times": {"this_property": ["r²SCAN relaxation in a fixed cell for the elastic constants, 7 runs (46 atoms, 45 k-points): from 13 s (1 step) to 82 s (7 steps) on 16 vCPUs, summing to 5.7 min."]}}